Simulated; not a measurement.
{"formula": "Cs2TeCl6", "space_group": "Fm-3m", "property": "band gap", "method": {"name": "HSE06, without phonons or spin–orbit coupling, but for the values that name the coupling", "program": "dft", "known_error": "In our tests on 150 semiconductors to which it gave 1 to 4 eV, HSE06 missed the measured gap by 0.3 eV on average, and was up to about 1 eV too narrow in ionic ones."}, "notes": ["The change that spin–orbit coupling makes to the gap is from HSE06 made self-consistent with it.", "In our tests on 16 gaps under 4 eV, HSE06 with the coupling was 0.2 eV narrower than measured on average, and it can be 1 eV narrower in an ionic crystal."], "structure": {"cell": {"a": 10.37}, "sites": [["Cs", "8c", 0.25, 0.25, 0.25], ["Te", "4a", 0, 0, 0], ["Cl", "24e", 0.2462, 0, 0]], "relaxed_in": "r²SCAN+rVV10", "starting_structure": "a measured one from the Crystallography Open Database"}, "values": {"band_gap_eV": 3.29, "gap_type": "indirect", "valence_top_at": "W", "conduction_bottom_at": "L", "least_direct_gap_eV": 3.52, "least_direct_gap_at": "L", "band_gap_with_spin_orbit_eV": 3.16, "least_direct_gap_with_spin_orbit_eV": 3.4}, "measured": ["Measured: optical gap 2.51 eV (powder, optical absorption edge).", "Measured: optical gap 3.15 eV (powder, 300 K, UV-vis absorption)."], "ground_state": {"method": "r²SCAN+rVV10", "program": "dft", "energy_above_hull_meV_per_atom": 0, "band_gap_eV": 2.76, "band_gap_with_spin_orbit_eV": 2.64, "magnetic_order": "none"}, "run_times": {"this_property": ["HSE06 single point (9 atoms, 4×4×4 k-mesh): 9 s on 16 vCPUs (AMD EPYC).", "HSE06 single point with band energies (9 atoms, 16 k-points, bands at 2 k-points): 10 s on 16 vCPUs (AMD EPYC).", "HSE06+SOC single point with band energies (9 atoms, 16 k-points, bands at 2 k-points): 60 s on 16 vCPUs (AMD EPYC).", "Together these used 21 vCPU-minutes."]}}